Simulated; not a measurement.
{"series": "Responses to fields and strains: AlN with 4 X on cation sites and 4 Hf on cation sites, in a cell of 48 formula units, as a film at -1% strain", "what_changes": "the element X", "about": "These values are gathered from the members' own records, and the series may have further members that aren't given here. A pair of members is compared in the methods that have both. The methods disagree on it if two put it in opposite orders, each by more than any stated margin, and it's otherwise too close to tell if one is within that margin. Signs are counted likewise. A percentage is null where the mean size is within the margin. Agreement between methods doesn't show that they're right.", "quantities": [{"quantity": "the wurtzite phase's static permittivity along c", "methods_and_checks": ["DFT, for one domain at 0 K, from structures that the learned potential PET-MAD proposed. Each functional has its own relaxations. Against measurements, the static permittivity of stress-free cells in r²SCAN+rVV10 had errors of −35 to +15% (9 values) in AlN and its alloys."], "members": [{"member": "Mg", "r²SCAN+rVV10": 10.46, "r²SCAN": 10.5, "PBEsol": 11.22, "LDA": 10.94}, {"member": "Ca", "r²SCAN+rVV10": 10.67, "r²SCAN": 10.72, "PBEsol": 11.42, "LDA": 11.15}, {"member": "Zn", "r²SCAN+rVV10": 11.05, "r²SCAN": 11.13, "PBEsol": 11.86, "LDA": 11.53}], "agreement": {"margin": 0.05, "all methods": {"on_each_member's_sign": {"agree": 3, "disagree": 0}, "on_each_pair's_order": {"agree": 3, "disagree": 0}}, "r²SCAN against r²SCAN+rVV10": {"on_each_member's_sign": {"agree": 3, "disagree": 0}, "on_each_pair's_order": {"agree": 3, "disagree": 0}, "mean_difference": 0.0567, "mean_absolute_difference_as_percent_of_the_mean_size": 0.5, "mean_absolute_difference_in_changes_between_members_as_percent_of_their_mean_size": 6.8}, "PBEsol against r²SCAN+rVV10": {"on_each_member's_sign": {"agree": 3, "disagree": 0}, "on_each_pair's_order": {"agree": 3, "disagree": 0}, "mean_difference": 0.773, "mean_absolute_difference_as_percent_of_the_mean_size": 7.2, "mean_absolute_difference_in_changes_between_members_as_percent_of_their_mean_size": 10.2}, "LDA against r²SCAN+rVV10": {"on_each_member's_sign": {"agree": 3, "disagree": 0}, "on_each_pair's_order": {"agree": 3, "disagree": 0}, "mean_difference": 0.48, "mean_absolute_difference_as_percent_of_the_mean_size": 4.5, "mean_absolute_difference_in_changes_between_members_as_percent_of_their_mean_size": 0.0}}}, {"quantity": "the wurtzite phase's e33, in C/m²", "methods_and_checks": ["DFT, for one domain at 0 K, from structures that the learned potential PET-MAD proposed. Each functional has its own relaxations. Against measurements, the constants e of stress-free cells in r²SCAN+rVV10 had errors of −13 to +24% (14 values) in AlN and its alloys."], "members": [{"member": "Mg", "r²SCAN+rVV10": 1.68, "r²SCAN": 1.63, "PBEsol": 1.76, "LDA": 1.83}, {"member": "Ca", "r²SCAN+rVV10": 1.49, "r²SCAN": 1.44, "PBEsol": 1.57, "LDA": 1.65}, {"member": "Zn", "r²SCAN+rVV10": 1.57, "r²SCAN": 1.51, "PBEsol": 1.66, "LDA": 1.73}], "agreement": {"margin": 0.015, "all methods": {"on_each_member's_sign": {"agree": 3, "disagree": 0}, "on_each_pair's_order": {"agree": 3, "disagree": 0}}, "r²SCAN against r²SCAN+rVV10": {"on_each_member's_sign": {"agree": 3, "disagree": 0}, "on_each_pair's_order": {"agree": 3, "disagree": 0}, "mean_difference": -0.0533, "mean_absolute_difference_as_percent_of_the_mean_size": 3.4, "mean_absolute_difference_in_changes_between_members_as_percent_of_their_mean_size": 5.3}, "PBEsol against r²SCAN+rVV10": {"on_each_member's_sign": {"agree": 3, "disagree": 0}, "on_each_pair's_order": {"agree": 3, "disagree": 0}, "mean_difference": 0.0833, "mean_absolute_difference_as_percent_of_the_mean_size": 5.3, "mean_absolute_difference_in_changes_between_members_as_percent_of_their_mean_size": 5.3}, "LDA against r²SCAN+rVV10": {"on_each_member's_sign": {"agree": 3, "disagree": 0}, "on_each_pair's_order": {"agree": 3, "disagree": 0}, "mean_difference": 0.157, "mean_absolute_difference_as_percent_of_the_mean_size": 9.9, "mean_absolute_difference_in_changes_between_members_as_percent_of_their_mean_size": 5.3}}}, {"quantity": "the wurtzite phase's d33 with its plane clamped, in pm/V", "methods_and_checks": ["DFT, for one domain at 0 K, from structures that the learned potential PET-MAD proposed. Each functional has its own relaxations. Against measurements, the constants d of stress-free cells in r²SCAN+rVV10 had errors of −22 to +28% (9 values) in AlN and its alloys."], "members": [{"member": "Mg", "r²SCAN+rVV10": 5.06, "r²SCAN": 4.91, "PBEsol": 5.75, "LDA": 5.74}, {"member": "Ca", "r²SCAN+rVV10": 4.75, "r²SCAN": 4.59, "PBEsol": 5.44, "LDA": 5.47}, {"member": "Zn", "r²SCAN+rVV10": 4.48, "r²SCAN": 4.33, "PBEsol": 5.13, "LDA": 5.11}], "agreement": {"margin": 0.05, "all methods": {"on_each_member's_sign": {"agree": 3, "disagree": 0}, "on_each_pair's_order": {"agree": 3, "disagree": 0}}, "r²SCAN against r²SCAN+rVV10": {"on_each_member's_sign": {"agree": 3, "disagree": 0}, "on_each_pair's_order": {"agree": 3, "disagree": 0}, "mean_difference": -0.153, "mean_absolute_difference_as_percent_of_the_mean_size": 3.2, "mean_absolute_difference_in_changes_between_members_as_percent_of_their_mean_size": 1.7}, "PBEsol against r²SCAN+rVV10": {"on_each_member's_sign": {"agree": 3, "disagree": 0}, "on_each_pair's_order": {"agree": 3, "disagree": 0}, "mean_difference": 0.677, "mean_absolute_difference_as_percent_of_the_mean_size": 14.2, "mean_absolute_difference_in_changes_between_members_as_percent_of_their_mean_size": 6.9}, "LDA against r²SCAN+rVV10": {"on_each_member's_sign": {"agree": 3, "disagree": 0}, "on_each_pair's_order": {"agree": 3, "disagree": 0}, "mean_difference": 0.677, "mean_absolute_difference_as_percent_of_the_mean_size": 14.2, "mean_absolute_difference_in_changes_between_members_as_percent_of_their_mean_size": 15.5}}}, {"quantity": "the wurtzite phase's thickness coupling kt², in %", "methods_and_checks": ["DFT, for one domain at 0 K, from structures that the learned potential PET-MAD proposed. Each functional has its own relaxations. Against measurements, the coupling of stress-free cells in r²SCAN+rVV10 had errors of −4 to +94% (7 values) in AlN and its alloys."], "members": [{"member": "Mg", "r²SCAN+rVV10": 8.4, "r²SCAN": 7.9, "PBEsol": 9.2, "LDA": 9.8}, {"member": "Ca", "r²SCAN+rVV10": 7.0, "r²SCAN": 6.5, "PBEsol": 7.8, "LDA": 8.4}, {"member": "Zn", "r²SCAN+rVV10": 6.7, "r²SCAN": 6.2, "PBEsol": 7.5, "LDA": 8.0}], "agreement": {"margin": 0.15, "all methods": {"on_each_member's_sign": {"agree": 3, "disagree": 0}, "on_each_pair's_order": {"agree": 3, "disagree": 0}}, "r²SCAN against r²SCAN+rVV10": {"on_each_member's_sign": {"agree": 3, "disagree": 0}, "on_each_pair's_order": {"agree": 3, "disagree": 0}, "mean_difference": -0.5, "mean_absolute_difference_as_percent_of_the_mean_size": 6.8, "mean_absolute_difference_in_changes_between_members_as_percent_of_their_mean_size": 0.0}, "PBEsol against r²SCAN+rVV10": {"on_each_member's_sign": {"agree": 3, "disagree": 0}, "on_each_pair's_order": {"agree": 3, "disagree": 0}, "mean_difference": 0.8, "mean_absolute_difference_as_percent_of_the_mean_size": 10.9, "mean_absolute_difference_in_changes_between_members_as_percent_of_their_mean_size": 0.0}, "LDA against r²SCAN+rVV10": {"on_each_member's_sign": {"agree": 3, "disagree": 0}, "on_each_pair's_order": {"agree": 3, "disagree": 0}, "mean_difference": 1.37, "mean_absolute_difference_as_percent_of_the_mean_size": 18.6, "mean_absolute_difference_in_changes_between_members_as_percent_of_their_mean_size": 5.9}}}, {"quantity": "the wurtzite phase's C33, in GPa", "methods_and_checks": ["DFT, for one domain at 0 K, from structures that the learned potential PET-MAD proposed. Each functional has its own relaxations. Against measurements, the stiffness of stress-free cells in r²SCAN+rVV10 had errors of −16 to +14% (19 values) in AlN and its alloys."], "members": [{"member": "Mg", "r²SCAN+rVV10": 332.0, "r²SCAN": 332.0, "PBEsol": 306.0, "LDA": 319.0}, {"member": "Ca", "r²SCAN+rVV10": 314.0, "r²SCAN": 314.0, "PBEsol": 289.0, "LDA": 302.0}, {"member": "Zn", "r²SCAN+rVV10": 350.0, "r²SCAN": 349.0, "PBEsol": 323.0, "LDA": 339.0}], "agreement": {"margin": 1.5, "all methods": {"on_each_member's_sign": {"agree": 3, "disagree": 0}, "on_each_pair's_order": {"agree": 3, "disagree": 0}}, "r²SCAN against r²SCAN+rVV10": {"on_each_member's_sign": {"agree": 3, "disagree": 0}, "on_each_pair's_order": {"agree": 3, "disagree": 0}, "mean_difference": -0.333, "mean_absolute_difference_as_percent_of_the_mean_size": 0.1, "mean_absolute_difference_in_changes_between_members_as_percent_of_their_mean_size": 2.8}, "PBEsol against r²SCAN+rVV10": {"on_each_member's_sign": {"agree": 3, "disagree": 0}, "on_each_pair's_order": {"agree": 3, "disagree": 0}, "mean_difference": -26.0, "mean_absolute_difference_as_percent_of_the_mean_size": 7.8, "mean_absolute_difference_in_changes_between_members_as_percent_of_their_mean_size": 5.6}, "LDA against r²SCAN+rVV10": {"on_each_member's_sign": {"agree": 3, "disagree": 0}, "on_each_pair's_order": {"agree": 3, "disagree": 0}, "mean_difference": -12.0, "mean_absolute_difference_as_percent_of_the_mean_size": 3.6, "mean_absolute_difference_in_changes_between_members_as_percent_of_their_mean_size": 5.6}}}]}